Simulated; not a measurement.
{"what": "One Cl atom of 25 eV hits Si₀.₅Ge₀.₅(100)-(2×1), with one Cl on each dimer atom, along the normal, as an ion from a plasma would", "aimed_at": "a point 0.1 Å from the highest Si atom", "series": "Other records change one of the energy, the projectile, the angle, the aim and the surface.", "method": "Born–Oppenheimer dynamics on r²SCAN forces from plane-wave PAW DFT in VASP, at a cutoff of 400 eV, with the PAW files Si_GW, Ge_d, H_GW and Cl_h, the Γ point, Gaussian smearing of 0.08 eV and no dipole correction. Our script moved the atoms by velocity Verlet, with a varying time step. The slab was relaxed in r²SCAN, to forces of 0.04 eV/Å, and starts at rest, with no thermal or zero-point motion. The Cl arrives as a neutral atom with 25 eV far from the surface, and stands for an ion that has been neutralised on its way in. It starts spin-polarised, and the total spin is free to change. The atoms at the slab's back are on weak springs, with friction and a mass of at least 16 daltons, so that they take up the shock as a deep solid would. Atoms over 6.3 Å to the side of the first contact have a weaker friction, which takes up what would have spread sideways, unless the projectile has touched them or they're off their sites. Spin-polarised states are tried as atoms come loose. They're also tried every 70 steps while a bond is broken. From 22 fs on, up to 32 more trials come every four steps while a recoil of B, C, N, O, S, Se, Mo or W that has been torn from its bonds has no moment, or has come back with a high spin (when a lower one is tried), and up to 20 of them every ten steps while a bond is broken and there's no spin. A torn recoil counts as loose. If a trial's state is lower, and the atom or group that gains the moment is loose, that gets the difference back as motion, having been pulled back by too high a state. Otherwise the difference is lost. Whatever comes clear of the slab is taken out of the cell, and its energy is corrected for the rest of its way by calculating it and the slab apart. The run ends 60 fs after the last atom had 1 eV or was on its way out, or at a limit of time or steps. It goes on for up to 510 fs after the hardest collision while a halogen, or a projectile heavier than He, is driven in and most of the energy is potential, since it may then rebound. If a bond has changed, an atom other than H is over 2 Å from its place, or the slab has gained or lost an atom, it's then relaxed with its back held, which is a sudden quench.", "surface": "The slab was cut from the bulk crystal, with 7 atomic layers and an H-capped back. The lowest 2 layers and their H are held. The alloy is one random arrangement, with each layer half Ge and every dimer Si–Ge, whereas Ge gathers at a real face. For this impact it was repeated sideways, to 2 times the area. The cell is Ge₅₆Si₅₆Cl₁₆H₃₂, over 245 Å², and 11.2 Å thick. Here only 64 atoms count as its back, and the rest are free.", "known_errors": "This is one trajectory, and no yield or mean. The first collision changes smoothly with the aim and the energy, but what leaves and what damage stays can change wholly with a shift of a few tenths of an Å, as a real surface's vibrations would bring. The surface is undamaged, where one under a plasma is soon disordered. The electrons stay in their ground state, so an ion's neutralisation energy and any heating of the electrons are left out. Along the part of its path that lies no more than 1 Å outside the slab, Lindhard and Scharff's formula puts the projectile's loss to them at 1.0 eV (4% of its energy), which is only a rough guide for so slow an atom. The usual cells' sizes and frictions were tested with the learned potential NEP89 and a ZBL repulsion, on 780 impacts of Ar at 25 to 75 eV on 13 surfaces, against cells of about 800 to 1,500 atoms, which for the amorphous ones were wider but no deeper. The projectile's fate was the same in 97%, and the energy that it kept differed by a mean 0.4% of the impact's. Where either cell lost an atom off its top, both lost as many in about 70%. The counts of broken bonds differed by 28% of their mean. This sort of impact hasn't been checked against measurements.", "depths": "Depths count down from the host's top, which is the highest atom of its own elements in the slab at rest, outside any loose molecule, and are negative above that. Bonds are judged by distance.", "first_atoms_near_the_line_of_flight_in_r²SCAN": [{"atom": "Cl", "depth_Å": -1.93, "off_the_line_by_Å": 0.64, "bonded_to": "1 Si", "its_shortest_bond_Å": 2.05, "Bader_charge_e": -0.73}, {"atom": "Si", "depth_Å": 0.0, "off_the_line_by_Å": 0.1, "bonded_to": "3 Ge and 1 Cl", "its_shortest_bond_Å": 2.05, "Bader_charge_e": 1.03}, {"atom": "Ge", "depth_Å": 1.22, "off_the_line_by_Å": 1.94, "bonded_to": "3 Ge and 1 Si", "its_shortest_bond_Å": 2.37, "Bader_charge_e": -0.12}, {"atom": "Ge", "depth_Å": 4.16, "off_the_line_by_Å": 1.29, "bonded_to": "1 Ge and 3 Si", "its_shortest_bond_Å": 2.37, "Bader_charge_e": -0.37}], "outcome_in_r²SCAN": "The Cl stays, and once relaxed lies 2.3 Å above the host's top, bonded to 1 Si (2.07 Å). Nothing leaves within 476 fs. Once relaxed, atoms of the slab that have moved by over 1 Å: 1 Ge and 2 Cl (the deepest began 4.2 Å beneath the host's top). The furthest move is 7.41 Å. Bonds between its remaining atoms that are broken: 1 Si–Cl, 1 Ge–Si and 1 Ge–Cl. New ones: 2 Si–Cl and 1 Ge–Cl (2.10 to 2.29 Å).", "the_trajectory_in_r²SCAN": {"fs": 476, "steps": 227, "the_projectile's_greatest_depth_Å": -0.96, "its_closest_approaches_Å": {"Cl": 1.45, "Ge": 2.1, "Si": 2.0}, "falls_to_a_lower_electronic_state": ["0.27 eV at 53 fs"], "greatest_kinetic_energy_of_one_of_the_slab's_atoms_eV": {"Si": {"in_the_trajectory": 1.89, "from_a_head-on_collision_of_two_free_atoms": 24.66}, "Ge": {"in_the_trajectory": 1.88, "from_a_head-on_collision_of_two_free_atoms": 22.04}, "Cl": {"in_the_trajectory": 15.83, "from_a_head-on_collision_of_two_free_atoms": 25.0}}, "where_the_energy_is_at_the_end_eV": {"the_motion_of_all_that_left": 0.0, "the_motion_of_all_that_stayed": 7.42, "potential_energy": 9.15, "taken_up_by_friction": 8.21, "lost_in_changes_of_electronic_state": 0.27, "lost_by_the_total's_error": -0.05}, "some_steps": {"columns": ["fs", "the projectile's depth, Å", "its kinetic energy, eV", "its nearest atom, Å", "the slab's kinetic energy, eV", "the potential energy, eV"], "rows": [[0.8, -5.55, 25.21, "Cl 3.67", 0.0, -0.21], [6.1, -4.92, 25.21, "Cl 3.05", 0.0, -0.21], [11.5, -4.29, 25.0, "Cl 2.44", 0.0, 0.0], [17.0, -3.66, 22.8, "Cl 1.86", 0.05, 2.14], [23.3, -3.05, 10.76, "Cl 1.45", 3.77, 10.55], [24.5, -2.97, 8.65, "Cl 1.46", 6.29, 10.12], [34.4, -2.58, 7.07, "Cl 2.32", 16.43, 1.49], [45.1, -2.26, 6.06, "Cl 2.25", 16.15, 2.77], [100.8, -1.19, 0.92, "Ge 2.36", 12.33, 11.38], [214.8, -1.23, 1.12, "Ge 2.32", 7.08, 13.39], [331.8, -2.08, 0.4, "Si 2.07", 6.65, 12.34], [457.8, -2.03, 0.19, "Si 2.11", 7.0, 9.64]]}}, "the_hardest_collision": {"about": "The step with the greatest force on the projectile, before anything had left. Its potential energy counts from the slab at rest and the projectile far away, and is a single point in each method on r²SCAN's structures. ", "fs": 23.3, "depth_Å": -3.05, "nearest_atom": "Cl", "distance_Å": 1.45, "r²SCAN_force_eV_per_Å": 44.1, "the_projectile's_kinetic_energy_eV": 10.76, "potential_energy_eV": {"r²SCAN": 10.55, "r²SCAN+rVV10": 10.4, "PBEsol": 9.69, "RPBE": 10.77, "HSE06": 10.53}, "the_methods'_spread": "1.08 eV, which is 4% of the impact's energy", "potential_energy_in_tests_eV": {"r²SCAN with a cutoff of 600 eV": 10.44}}, "afterwards": {"about": "The slab was relaxed in r²SCAN to forces of 0.06 eV/Å, which can leave a few tenths of an eV of strain. The lasting energy is that of this slab over the untouched slab's and the free projectile's. The other methods' are single points on r²SCAN's structures. One k-point couples the damage to its periodic images, so each method's value includes +0.30 eV, by which a shifted 2×2 mesh changes r²SCAN's on the same structures.", "lasting_energy_eV (negative is downhill)": {"r²SCAN": 2.34, "r²SCAN+rVV10": 2.07, "PBEsol": 1.34, "RPBE": 2.66}, "methods_on_its_sign": "they agree", "starting_places_with_no_like_atom_within_1_Å": "1 Ge and 1 Cl", "net_moment_before_and_after_μB": [0.0, 1.0], "the_projectile's_place": "-0.09 0.06 2.30", "the_furthest_moves_of_over_1_Å": ["Cl from 0.37 -0.53 1.93 to 3.73 -3.50 -3.96", "Cl from 3.14 -3.38 2.00 to 1.67 -1.90 0.72", "Ge from 4.54 -4.69 -4.16 to 5.15 -5.26 -3.59"]}, "starting_structure": {"about": "36 atoms at and beneath the first contact, relaxed in r²SCAN. All places are in Cartesian Å, with x and y from the aim, and z from the host's top. The line of flight crosses x = y = 0 at z = 0.00.", "cell": [[11.067, 11.067, 0.0], [-11.067, 11.067, 0.0], [0.0, 0.0, 25.2]], "r²SCAN_gap_on_these_k-points_eV": 1.31, "atoms": ["Cl -2.38 -3.22 2.04", "Cl 3.17 2.33 2.00", "Cl 3.14 -3.38 2.00", "Cl -2.38 2.25 1.97", "Cl 0.37 -0.53 1.93", "Cl -5.09 -0.44 1.90", "Cl 5.98 -0.44 1.90", "Cl 0.40 5.07 1.85", "Si -0.09 -0.03 0.00", "Ge -2.89 -2.74 -0.01", "Si -4.61 -0.97 -0.02", "Ge 3.69 -3.89 -0.04", "Ge 2.67 2.81 -0.06", "Ge -1.83 1.71 -0.06", "Si 0.90 4.54 -0.07", "Ge 4.64 -1.97 -1.21", "Ge -3.81 -4.65 -1.21", "Ge 1.72 0.90 -1.22", "Si -0.87 3.56 -1.25", "Ge -0.99 -1.84 -1.28", "Si -3.68 0.78 -1.30", "Si 4.52 3.70 -1.30", "Si 1.86 -4.77 -1.32", "Si -5.11 2.24 -2.51", "Ge -2.31 4.99 -2.53", "Ge 3.15 -0.58 -2.55", "Si 0.45 -3.30 -2.58", "Si -2.37 -0.53 -2.77", "Ge 0.41 2.25 -2.78", "Si -0.93 -4.67 -3.93", "Ge 4.58 0.85 -3.93", "Si 1.79 -1.94 -4.02", "Si 1.82 3.63 -4.08", "Si -3.71 -1.90 -4.08", "Ge -0.99 0.83 -4.16", "Si 0.47 -0.55 -5.45"]}, "run_times": ["r²SCAN relaxation in VASP (160 atoms): 1,441 s on 32 vCPUs (AMD EPYC).", "single points of a free atom or molecule in VASP, in several spin states (r²SCAN), 2 runs (1 atoms): 28 to 45 s each on 16 vCPUs (AMD EPYC).", "a leg of a r²SCAN trajectory in VASP, 11 runs (161 atoms): 4,343 to 10,529 s each on 32 vCPUs (AMD EPYC, Intel Xeon).", "single points in VASP (r²SCAN, r²SCAN+rVV10, PBEsol, RPBE), 3 runs (160 to 161 atoms): 435 to 1,321 s each on 32 vCPUs (AMD EPYC).", "single points of a free atom or molecule in VASP, in several spin states (r²SCAN, r²SCAN+rVV10, PBEsol, RPBE) (1 atoms): 68 s on 16 vCPUs (AMD EPYC).", "r²SCAN relaxation in VASP, after an impact (161 atoms): 11,827 s on 32 vCPUs (AMD EPYC).", "single point in VASP (r²SCAN), 4 runs (160 to 161 atoms): 516 to 1,312 s each on 32 vCPUs (AMD EPYC, Intel Xeon).", "r²SCAN single point in VASP, with Bader's charges by critic2 (160 atoms): 455 s on 32 vCPUs (AMD EPYC).", "single points in VASP (r²SCAN, HSE06), 2 runs (160 to 161 atoms): 3,031 to 4,554 s each on 32 vCPUs (AMD EPYC, Intel Xeon).", "single points of a free atom or molecule in VASP, in several spin states (r²SCAN, HSE06) (1 atoms): 41 s on 16 vCPUs (Intel Xeon)."]}